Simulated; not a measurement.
{"formula": "YTaO4", "space_group": "P2_1/c", "property": "Seebeck coefficient against doping and temperature", "of": {"carriers": "electrons"}, "method": {"name": "Boltzmann equation at a constant relaxation time, on HSE06's bands with spin–orbit coupling, as our own script fitted them to its levels and r²SCAN's", "program": "The DFT code and BoltzTraP2 26.3.1", "known_error": "In our only tests with gaps over 1 eV in r²SCAN, on three oxides and TiCoSb, whose gaps reach 2.2 eV, it fell short of all 14 measured coefficients, typically by a third."}, "notes": ["BoltzTraP2 interpolated the bands from 317 k-points that symmetry leaves distinct, and misses further points near the edges by about 1 meV.", "Each mass is that of one parabolic band with as many electrons and the same conductivity or Seebeck coefficient.", "While one sign of carrier conducts, the coefficient depends on how the relaxation time changes with energy, and not on its length. The second set of values has scattering in proportion to the density of states, which in doped crystals missed measurements by more, nearly always falling short, and sometimes had the wrong sign.", "The highest power factor is sought among the dopings of 10¹⁷ to 10²¹ per cm³ that give the coefficient the carriers' own sign, and leave the Fermi level within 0.5 eV of the gap.", "Doping only moves the Fermi level in the static crystal's bands, which is crude at 10²¹ per cm³. Phonon drag and polarons are left out, and whether the crystal can be so doped or so heated isn't calculated.", "The remaining notes are on the crystal's structure and ground state.", "In a wide-gap oxide of Ti, V, Nb, Ta, Mo or W, the gap in r²SCAN is typically 0 to 15% below the measured edge of absorption, by our tests."], "caution": "Some of these results are doubtful; see the notes after them.", "structure": {"cell": {"a": 5.847, "b": 4.958, "c": 5.769, "beta": 110.11}, "sites": [["Y", "2a", 0, 0, 0], ["Ta", "2d", 0.5, 0, 0.5], ["O", "4e", 0.1766, 0.1584, 0.3821], ["O", "4e", 0.3793, 0.715, 0.6844]], "relaxed_in": "r²SCAN", "starting_structure": "a calculated one from the Alexandria database"}, "values": {"net_doping_per_cm3": [1e+18, 1e+19, 1e+20, 1e+21], "seebeck_coefficient_microvolt_per_K": {"300 K": [-528, -333, -156, -29], "600 K": [-616, -418, -225, -57], "900 K": [-658, -460, -263, -81]}, "seebeck_coefficient_with_scattering_by_density_of_states_microvolt_per_K": {"300 K": [-459, -266, -112, -24], "600 K": [-573, -376, -194, -48], "900 K": [-629, -431, -239, -68]}, "seebeck_coefficient_by_axis_microvolt_per_K": {"best conducting": {"300 K": [-530, -335, -158, -28], "600 K": [-617, -420, -226, -56], "900 K": [-658, -460, -264, -80]}, "second": {"300 K": [-529, -333, -156, -30], "600 K": [-617, -419, -226, -58], "900 K": [-660, -461, -265, -84]}, "third": {"300 K": [-463, -266, -79, 14], "600 K": [-528, -330, -133, 14], "900 K": [-567, -369, -172, -61]}}, "conductivity_over_relaxation_time_1e18_per_ohm_m_s": {"300 K": [0.041, 0.4, 3.9, 34], "600 K": [0.038, 0.38, 3.8, 34], "900 K": [0.037, 0.37, 3.6, 33]}, "conductivity_over_relaxation_time_by_axis_1e18_per_ohm_m_s": {"best conducting": {"300 K": [0.082, 0.82, 8.1, 71], "600 K": [0.079, 0.79, 7.8, 70], "900 K": [0.076, 0.76, 7.5, 68]}, "second": {"300 K": [0.036, 0.36, 3.5, 31], "600 K": [0.035, 0.35, 3.4, 31], "900 K": [0.033, 0.33, 3.3, 30]}, "third": {"300 K": [0.0031, 0.029, 0.19, 0.2], "600 K": [0.0015, 0.015, 0.12, 0.21], "900 K": [0.00097, 0.0095, 0.08, 0.22]}}, "fermi_level_above_the_conduction_band_bottom_eV": {"300 K": [-0.09, -0.03, 0.05, 0.28], "600 K": [-0.24, -0.12, 0.01, 0.28], "900 K": [-0.41, -0.23, -0.04, 0.27]}, "conductivity_mass_in_electron_masses": {"300 K": [0.7, 0.7, 0.72, 0.82], "600 K": [0.73, 0.74, 0.75, 0.84], "900 K": [0.77, 0.77, 0.77, 0.86]}, "seebeck_mass_in_electron_masses": {"300 K": [1.3, 1.3, 1.4, 0.95], "600 K": [1.3, 1.3, 1.3, 0.96], "900 K": [1.2, 1.2, 1.2, 0.94]}, "highest_power_factor_over_relaxation_time_1e10_W_per_m_K2_s": {"300 K": 9.7, "600 K": 21, "900 K": 32}, "doping_at_that_power_factor_per_cm3": {"300 K": 1e+20, "600 K": 2e+20, "900 K": 3e+20}, "seebeck_coefficient_at_that_power_factor_microvolt_per_K": {"300 K": -136, "600 K": -160, "900 K": -168}, "gap_of_these_bands_eV": 4.29}, "ground_state": {"method": "r²SCAN", "program": "dft", "energy_above_hull_meV_per_atom": 83, "magnetic_order": "none"}, "notes_on_the_results": {"notes": ["The bands are r²SCAN's, corrected by a fit to HSE06's own levels at 52 k-points. Near the edges the fit misses a point that is left out of it by about 1 meV, on average.", "The bands have a gap of 4.29 eV, against a gap of 3.25 eV in r²SCAN with spin–orbit coupling.", "Within 0.3 eV of their bottom, the conduction bands have minima at Γ (one valley).", "The values without an axis are for grains of all orientations side by side. In so low a symmetry the axes are the conductivity's principal ones, which are found anew at each doping and temperature. It can conduct under 5% as well along the third as it does at best, so the coefficient there is of little use.", "The remaining notes are on the crystal's structure and ground state.", "The crystal lies 83 meV per atom above another structure of this formula, a measured one (COD 1535553) in space group P2/c."]}, "run_times": {"this_property": ["r²SCAN+SOC single point with band energies, 4 runs (12 atoms, 60 k-points): from 10 s (bands at 11 k-points) to 35 s (bands at 143 k-points) on 16 vCPUs (Intel Xeon), summing to 1.7 min.", "Gaussian-process model of a hybrid's correction to the bands, 3 runs: 1 to 2 s each on 4 vCPUs (AMD EPYC), summing to 4 s.", "HSE06+SOC single point with band energies, 2 runs (12 atoms, 24 k-points, light settings): 65 s (bands at 18 k-points) and 1.7 min (bands at 23 k-points) on 16 vCPUs (Intel Xeon).", "BoltzTraP2, band interpolation and Boltzmann transport (12 atoms, 10 bands, 317 irreducible k-points): 5 s on 4 vCPUs (AMD EPYC).", "BoltzTraP2, band interpolation and search for valleys (12 atoms, 10 bands, 317 irreducible k-points): 2 s on 4 vCPUs (AMD EPYC).", "Together these used 72 vCPU-minutes."]}}